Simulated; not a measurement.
{"property": "binding energies and charge levels of a defect pair", "host": "β-Ga₂O₃", "formula": "Ga2O3", "space_group": "C2/m", "defect": "In on a site of Ga next to Zr on a site of Ga", "symbol": "In_Ga–Zr_Ga", "method": "The defects' values and the gaps are calculated by DFT, and not measured. The main ones are the hybrid HSE06's, with PBE0's and r²SCAN's beside them where those were obtained. The program is the DFT code, a plane-wave PAW code, at 420 eV, with one mean-value k-point in each supercell. In every functional the cell is held at r²SCAN's lattice, and the host's sites and the distances between them are r²SCAN's. At each charge r²SCAN relaxed many starts in the small cell (sites, bonds made or broken, spins and random moves), and the best of those in the main cell. HSE06 then relaxed the best few at the charges that might be stable, with further starts where a carrier might settle on one atom. PBE0, whose gap is wider, relaxed HSE06's lowest states again. Charged cells have Kumagai and Oba's correction (Phys. Rev. B 89, 195205), by our own code, with the static permittivity. Band edges are the perfect crystal's in the same functional, a hybrid's from a coarse mesh plus r²SCAN's change to a fine one, and they aren't shifted to the measured gap. As a check of the size, r²SCAN's lowest structures were relaxed again in the large cell. There is no spin–orbit coupling, dispersion term or vibrational energy. Each run's spin is collinear and fixed. Open shells with no net spin were tried only on dangling bonds in a covalent crystal, or where some moments had turned over by themselves. Holes on separate anions were mostly tried only with parallel spins, so their net spin is undecided.", "known_error": "Against 60 measured levels of pairs, most of them in Si and none a deep one in an oxide, this method's HSE06 missed by 0.09 eV on average and by at most 0.42, so close levels or spins may be in the wrong order, and 14 of the 60 came out metastable or at or beyond a band's edge. Against 18 measured binding energies HSE06 missed by 0.21 eV on average and by at most 0.74, nearly always binding too strongly. Other functionals' values weren't checked against measurements. Levels in wide-gap oxides and nitrides are probably less sure, since they move with the share of exact exchange. The large cell moved about 95% of r²SCAN's levels and bindings by 0.09 eV or less, though it tends to move a layered host's further. Searching 61 defects again, with three times the random moves, found a lower state in HSE06 for 5 of them, by 0.2 to 0.5 eV, and at 7 of 183 stable charges.", "definitions": "The two parts are nearest neighbours of their kinds of site, and an interstitial lies beside its partner or on an atom beside it. A binding energy is the separate parts' energy less the pair's, so it's positive where they attract. At a fixed charge the parts share it in the cheapest way that their counted states allow, which may leave a hole (h⁺) or an electron (e⁻) to the crystal. At a given Fermi level each has its own stable charge, and electrons come and go at that level. A neutral defect is the lowest of its neutral state and its charged ones with their carriers given to the crystal, at the band's edge or self-trapped. Each charge has the lowest sites, shape and spin that were found for it, so a level may join states on unlike sites. Levels are thermodynamic. Stable charges, structures and unlabelled values are HSE06's. A level at or just beyond an edge is of a localised state, and may lie inside the real gap, above all where HSE06's is too narrow. Another functional's values are for the same charges, from its own valence band, and may lie outside its own gap. They're left out where no such state was obtained in it, or its lowest isn't counted. A state isn't counted if a carrier has over 30% of its weight spread on the far half of the atoms, so shallow, hydrogen-like levels are missing, and such a donor or acceptor shows as charged across the gap. Nor is one in which the host breaks down at an extreme charge, by joining its anions with more holes than the parts bring or by further atoms leaving their sites, though most that have a milder charge's shape do count, as do most pairs with v_O at +2. Such states weren't searched in full. A state's energy is its cell's less the perfect cell's, with its electrons exchanged at the valence band's top and no reservoir for its atoms. Its nearest atoms are in Å from its middle. An atom's moment is the spin in its share of the cell, which can be a neighbour's dangling bond's. A small v is a vacancy.", "band_gap_eV": {"HSE06": 4.18, "PBE0": 4.9, "r2SCAN": 3.03}, "binding_energies": {"at_fixed_charge": [{"reaction": "In_Ga(0) + Zr_Ga(+1) → In_Ga–Zr_Ga(+1)", "binding_eV": {"HSE06": 0.0, "PBE0": 0.0, "r2SCAN": 0.01, "r2SCAN_in_the_large_cell": 0.03}}], "by_fermi_level_in_HSE06": [{"fermi_level": "the host's own trapped hole's", "reaction": "In_Ga(0) + Zr_Ga(+1) → In_Ga–Zr_Ga(+1)", "binding_eV": {"HSE06": 0.0}}, {"fermi_level": "mid-gap", "reaction": "In_Ga(0) + Zr_Ga(+1) → In_Ga–Zr_Ga(+1)", "binding_eV": {"HSE06": 0.0}}, {"fermi_level": "the conduction band's bottom", "reaction": "In_Ga(0) + Zr_Ga(+1) → In_Ga–Zr_Ga(+1)", "binding_eV": {"HSE06": 0.0}}], "between_neutral_defects_in_HSE06": {"binding_eV": {"HSE06": 0.0}, "with_their_carriers_in_the_crystal": ["In_Ga–Zr_Ga(+1)", "Zr_Ga(+1)"]}}, "stable_charges_in_HSE06": [1], "charge_transition_levels": [], "parts_alone": {"In_Ga": {"stable_charges_in_HSE06": [0], "charge_transition_levels": []}, "Zr_Ga": {"stable_charges_in_HSE06": [1], "charge_transition_levels": []}}, "states": [{"method": "HSE06", "charge": 1, "stable_for_fermi_levels_eV": [0.0, 4.18], "net_spin_μB": 0, "structure": "One In lies on a 6-fold site of Ga, with 6 O at 2.06 to 2.23 Å. One Zr lies on a 6-fold site of Ga, with 6 O at 2.01 to 2.18 Å. Those two atoms are 3.27 Å apart.", "energy_eV": {"HSE06": -2226.704}, "of_which_Kumagai_Oba_correction_eV": 0.31, "nearest_atoms": ["In -0.90 -0.78 -1.13", "Zr 0.90 0.78 1.13", "O 0.54 2.40 2.26", "O 0.52 -0.86 2.25", "O 2.91 0.77 1.40", "O -2.93 -0.75 -1.44", "O -0.46 -2.44 -2.30", "O -0.48 0.91 -2.28", "O -1.09 0.85 0.38", "O 1.14 -0.79 -0.35", "O 1.04 2.32 -0.40", "O -0.99 -2.36 0.39"]}], "search": {"charges_tried": [-1, 0, 1], "r2SCAN_relaxations_in_the_small_cell": 203, "r2SCAN_relaxations_in_the_main_cell": 10, "HSE06_relaxations": 2}, "host_crystal": {"lattice": "relaxed in r²SCAN", "primitive_cell_Å": ["0.0000 3.0389 0.0000", "-1.3883 0.0000 5.6397", "6.1273 -1.5195 0.0024"], "atoms_Å": ["Ga 0.7000 0.0000 1.6630", "Ga 4.0390 1.5195 3.9792", "Ga 3.9246 0.0000 1.0480", "Ga 0.8144 1.5195 4.5941", "O 1.1667 0.0000 3.4363", "O 3.5723 1.5195 2.2059", "O 2.0360 0.0000 0.3591", "O 2.7030 1.5195 5.2830", "O 5.0319 0.0000 4.2674", "O -0.2929 1.5195 1.3748"], "static_permittivity_in_r2SCAN_xx_yy_zz": [10.2, 10.4, 12.2], "supercells": {"small": {"atoms": 80, "nearest_image_Å": 9.5}, "main": {"atoms": 170, "nearest_image_Å": 12.6, "matrix": [[-2, -2, -1], [-4, 1, 0], [1, -1, -2]], "k_point": [0.23, -0.188, -0.083]}, "large": {"atoms": 340, "nearest_image_Å": 16.3}}}, "notes_on_the_results": {"notes_with_values_in_HSE06_unless_they_name_another_method": ["In HSE06 the host traps a hole by itself, 0.24 eV from the band's edge, so a further one that a defect holds no more than 0.05 eV deeper isn't counted."]}, "run_times": ["search of many r²SCAN relaxations, four at a time, in the small cell, 6 runs (80 atoms): 597 to 1,350 s each on 16 vCPUs (AMD EPYC).", "r²SCAN relaxation, in the main cell, 11 runs: 52 to 284 s each on 8 vCPUs (AMD EPYC).", "HSE06 band edges, in the primitive cell (10 atoms): 16 s on 32 vCPUs (AMD EPYC).", "r²SCAN band edges, in the primitive cell, 2 runs (10 atoms): 4 to 44 s each on 32 vCPUs (AMD EPYC).", "HSE06 relaxation, in the main cell, 3 runs: 7 s each on one H100.", "r²SCAN relaxation, in the large cell: 58 s on 32 vCPUs (AMD EPYC).", "r²SCAN relaxation, in the large cell: 6 s on one H100.", "PBE0 relaxation, in the main cell, 2 runs: 6 to 7 s each on one H100.", "PBE0 band edges, in the primitive cell (10 atoms): 13 s on 32 vCPUs (AMD EPYC)."]}